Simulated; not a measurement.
{"formula": "Ba5Dy8Zn4O21", "space_group": "I4/m", "property": "electric field gradients and quadrupole couplings", "method": {"name": "r²SCAN", "program": "our DFT code", "known_error": "In our tests on 74 crystals, 83 quadrupole couplings of various elements lay typically 10% from the measured ones, and within 25% four times in five, though small ones can be far off."}, "notes": ["The gradients are for atoms at rest. Vzz is the tensor's principal value of largest size. A coupling is the size of eQVzz/h, for the isotope's tabulated quadrupole moment Q (Stone, IAEA, INDC(NDS)-0833, 2021). A site's number counts its element's sites in the structure's order.", "Any hyperfine field from the 4f moments of Dy is left out.", "The remaining notes are on the crystal's structure and ground state.", "Dy is calculated as trivalent, with its 4f electrons held in the core, so their moment and levels are left out. Its PAW file is pslibrary's, regenerated with an added f projector that was set by agreement with VASP.", "The gap in r²SCAN is usually too narrow, but the 4f levels that are left out, above all Pr's and Tb's, can really lie inside a wide gap, and make the real one narrower still."], "caution": "Some of these results are doubtful; see the notes after them.", "structure": {"cell": {"a": 13.743, "c": 5.701}, "sites": [["Ba", "2a", 0, 0, 0], ["Ba", "8h", 0.1392, 0.4649, 0], ["Dy", "8h", 0.1676, 0.7527, 0], ["Dy", "8h", 0.3571, 0.5881, 0], ["Zn", "8h", 0.0406, 0.2509, 0], ["O", "2b", 0, 0, 0.5], ["O", "8h", 0.037, 0.6284, 0], ["O", "16i", 0.0476, 0.8221, 0.2491], ["O", "16i", 0.1476, 0.2583, 0.2467]], "relaxed_in": "r²SCAN", "starting_structure": "a measured one from the Crystallography Open Database"}, "values": {"sites": {"Ba1": {"Vzz_1e21_V_per_m2": -7.87, "asymmetry": 0.0, "isotope": "137Ba", "quadrupole_coupling_size_MHz": 44.9, "highest_NQR_line_MHz": 22.4}, "Ba2": {"Vzz_1e21_V_per_m2": 5.82, "asymmetry": 0.01, "isotope": "137Ba", "quadrupole_coupling_size_MHz": 33.2, "highest_NQR_line_MHz": 16.6}, "Dy1": {"Vzz_1e21_V_per_m2": null}, "Dy2": {"Vzz_1e21_V_per_m2": null}, "Zn": {"Vzz_1e21_V_per_m2": 3.73, "asymmetry": 0.3, "Vzz_axis": "at right angles to c", "isotope": "67Zn", "quadrupole_coupling_size_MHz": 11.0, "highest_NQR_line_MHz": 3.25}, "O1": {"Vzz_1e21_V_per_m2": -0.49, "asymmetry": 0.0, "isotope": "17O", "quadrupole_coupling_size_MHz": 0.302, "highest_NQR_line_MHz": 0.09}, "O2": {"Vzz_1e21_V_per_m2": 3.4, "asymmetry": 0.17, "isotope": "17O", "quadrupole_coupling_size_MHz": 2.11, "highest_NQR_line_MHz": 0.628}, "O3": {"Vzz_1e21_V_per_m2": 1.78, "asymmetry": 0.79, "isotope": "17O", "quadrupole_coupling_size_MHz": 1.1, "highest_NQR_line_MHz": 0.302}, "O4": {"Vzz_1e21_V_per_m2": 2.58, "asymmetry": 0.6, "isotope": "17O", "quadrupole_coupling_size_MHz": 1.6, "highest_NQR_line_MHz": 0.452}}}, "ground_state": {"method": "r²SCAN", "program": "our DFT code", "energy_above_hull_meV_per_atom": 0, "magnetic_order_without_4f_moments": "none"}, "notes_on_the_results": {"notes": ["In 10²¹ V/m², Vzz comes out as +4.64 (asymmetry 0.19) at Dy1 and +8.69 (asymmetry 0.81) at Dy2. That isn't given as a value, since the 4f electrons are frozen as a round shell, which leaves out their own gradient.", "Where the asymmetry is near 1, Vzz's sign and axis say little."]}, "run_times": {"this_property": ["Our DFT code, r²SCAN single point with electric field gradients (38 atoms, 81 k-points): 16 s on 16 vCPUs (AMD EPYC)."]}}